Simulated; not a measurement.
{"formula": "SrNi2Sn2", "space_group": "P4/nmm", "property": "relaxed structure and formation energy", "method": {"name": "r²SCAN", "program": "dft", "known_error": "On alloys and other crystals with few anions or none in our tests, it missed measured formation enthalpies by 0.05 eV per atom and volumes by 1.5% on average. Its competing phases and elements may have used any of our builds. Put on one zero, their energies agreed within 0.13 meV per atom in nine of ten, but about one magnetic run in fifty ended in another state."}, "notes": ["A learned potential took the relaxation's first steps, and DFT finished it. No distortion of lower symmetry was looked for, except any that an order of spins or orbitals brings, so the crystal may be unstable against one.", "The values with spin–orbit coupling rest on a further run, with no atom moved. All the others leave it out.", "The hull is built from a list of measured and predicted phases of these elements, in the same method. Most of those were relaxed by a learned potential and then loosely by DFT, which in a few left the potential's cell as it was.", "In our tests the cohesive energies of 22 transition metals missed by 0.4 eV per atom on average, and a compound carries its elements' errors in proportion.", "The states at the Fermi level are averaged over about 0.1 eV.", "A label such as Ni1 counts that element's sites, in the structure's order.", "The formation energy is relative to fcc Sr (ferromagnetic in r²SCAN, unlike the real metal; the moments lower that metal by about 8 meV per Sr atom), ferromagnetic fcc Ni and grey Sn.", "r²SCAN puts grey tin, the reference for Sn, about 0.1 eV per atom too far below white tin, the metal (against the real difference in Mehl et al., arXiv:2010.07168). So a metal's formation energy can be about 0.1 eV too high for each Sn atom, as our fit to measured intermetallics also finds, with a wide scatter. That changes its energy above the hull only where elemental Sn is a competing phase."], "structure": {"origin_choice": 2, "cell": {"a": 4.483, "c": 10.31}, "sites": [["Sr", "2c", 0.25, 0.25, 0.2426], ["Ni", "2a", 0.75, 0.25, 0], ["Ni", "2c", 0.25, 0.25, 0.6279], ["Sn", "2b", 0.75, 0.25, 0.5], ["Sn", "2c", 0.25, 0.25, 0.8807]], "relaxed_in": "r²SCAN", "before_relaxation": {"source": "a calculated one from the Open Quantum Materials Database", "space_group": "P4/nmm", "origin_choice": 2, "cell": {"a": 4.505, "c": 10.331}, "sites": [["Sr", "2c", 0.25, 0.25, 0.2427], ["Ni", "2a", 0.75, 0.25, 0], ["Ni", "2c", 0.25, 0.25, 0.6295], ["Sn", "2b", 0.75, 0.25, 0.5], ["Sn", "2c", 0.25, 0.25, 0.8812]]}}, "values": {"formation_energy_eV_per_atom": -0.403, "energy_above_hull_meV_per_atom": 22, "cohesive_energy_eV_per_atom": 3.93, "band_gap_eV": 0.0, "states_at_fermi_level_per_eV_per_atom": 0.57, "unenhanced_sommerfeld_coefficient_mJ_per_K2_per_mol_of_atoms": 1.33, "density_g_per_cm3": 7.09, "volume_Å3_per_atom": 20.72, "magnetic_order": "none", "formation_energy_with_spin_orbit_eV_per_atom": -0.403, "band_gap_with_spin_orbit_eV": 0.0, "states_at_fermi_level_with_spin_orbit_per_eV_per_atom": 0.57, "dimensions_of_bonding": 3, "is_polar": false, "nearest_neighbours_Å": {"Ni–Sn": 2.56, "Sr–Ni": 3.36}, "neighbours": {"Sr": "8 Ni (4 at 3.36 and 4 at 3.44 Å) and 8 Sn (4 at 3.42 and 4 at 3.47 Å) [1 more Sn at 3.73 Å]", "Ni1": "4 Sn at 2.56 Å, 4 Ni at 3.17 Å and 4 Sr at 3.36 Å", "Ni2": "5 Sn (4 at 2.60 and 1 at 2.61 Å) and 4 Sr at 3.44 Å", "Sn1": "4 Ni at 2.60 Å, 4 Sn at 3.17 Å and 4 Sr at 3.47 Å [distorted cuboctahedron]", "Sn2": "5 Ni (4 at 2.56 and 1 at 2.61 Å) and 4 Sr at 3.42 Å [1 more Sr at 3.73 Å]"}, "lowest_mixture_of_other_formulas": [{"formula": "Ni3Sn2", "space_group": "Pnma", "share_of_atoms": 0.5, "formation_energy_eV_per_atom": -0.215, "structure_is_from": "the Materials Project"}, {"formula": "SrSn", "space_group": "Cmcm", "share_of_atoms": 0.4, "formation_energy_eV_per_atom": -0.795, "structure_is_from": "the Materials Project"}, {"formula": "Ni", "share_of_atoms": 0.1}], "energy_above_that_mixture_meV_per_atom": 22}, "notes_on_the_results": {"notes": ["Another structure of this formula, one built by analogy with a form of SrNi₂Ge₂, in space group I4/mmm, lies 13 meV per atom above the crystal.", "The relaxed crystal is itself among the listed phases, one from OQMD.", "No lower state came from starting with parallel or opposed spins."]}, "run_times": {"relaxation_and_ground_state": ["The learned potential PET-OMat, first guess at the structure, which DFT may not use (10 atoms): 12 s on 4 vCPUs (AMD EPYC).", "r²SCAN single point, 9 runs (10 atoms): from 10 s (196 k-points, light settings) to 26 s (432 k-points) on 4 vCPUs (AMD EPYC), summing to 2.7 min.", "r²SCAN single point, 3 runs (20 atoms, spin-polarised, light settings): from 14 s (98 k-points) to 30 s (96 k-points) on 16 vCPUs (AMD EPYC), summing to 65 s.", "r²SCAN relaxation (10 atoms, 192 k-points, 5 steps): 10 s on 16 vCPUs (AMD EPYC).", "r²SCAN single point with band energies (10 atoms, 216 k-points, bands at 121 k-points): 13 s on 16 vCPUs (AMD EPYC).", "r²SCAN single point with density of states (10 atoms, 147 k-points, 1,176-point k-mesh for the density of states): 8 s on 16 vCPUs (AMD EPYC).", "r²SCAN+SOC single point with density of states (10 atoms, 147 k-points, 1,176-point k-mesh for the density of states): 36 s on 16 vCPUs (AMD EPYC).", "Together these used 47 vCPU-minutes."]}}